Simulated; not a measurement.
{"defect": "interstitial C", "place": "2.5 Å into the amorphous In₃GaZn₂O₈ from interface 2, amorphous In₃GaZn₂O₈ over amorphous Al₂O₃", "stack": "amorphous Al₂O₃ on amorphous In₃GaZn₂O₈", "series": ["interstitial C in a stack of amorphous Al₂O₃ on amorphous In₃GaZn₂O₈, by its depth at interface 2, amorphous In₃GaZn₂O₈ over amorphous Al₂O₃"], "model": "The clean cell has 270 atoms and is 11.0 × 11.0 Å in the plane. It repeats 15 Å of amorphous In₃GaZn₂O₈ and 12 Å of amorphous Al₂O₃, with no vacuum. The periodic stack has 15 Å of amorphous In₃GaZn₂O₈ and 12 Å of amorphous Al₂O₃, with two abrupt interfaces and no hydrogen. Both glasses were melted and quenched together, with walls to keep their cations from mixing, on the learned potential NEP89, and then annealed on the learned potential PET-MAD, while a restraint kept the layers from polarising along the normal. This one was chosen from 8 that r²SCAN relaxed, by their energies, gaps, built-in fields and odd coordinations. It was quenched as InGaZnO₄, and In then replaced half of the Ga, evenly in depth and on the sites with more neighbours. r²SCAN aged it by keeping whichever of 882 local disturbances lowered it, and relaxed its atoms and its period at a fixed area. The glass rearranged on that replacement, with atoms moving by up to 2.1 Å, so a site may have other neighbours than in the InGaZnO₄ stack. It is one model of many possible local structures.", "method": "Plane-wave PAW DFT in our DFT code, with waves that fade out about a cutoff of 510 eV and end at 561, the one k-point (¼, ¼, ¼) and 0.01 eV of Gaussian smearing. The meta-GGA r²SCAN and the screened hybrid HSE06 each relaxed all the atoms, at a fixed lattice. The learned potential PET-MAD, which knows no charge, relaxed 76 starts near this site and proposed 32 forms. Rough neutral single points, and then the relaxed states' orbitals, suggested which charges could be stable with the Fermi level between about -0.5 and 3.9 eV on HSE06's scale below. No charge past ±4 was tried, nor past ±2 in a cell that differs from the clean one only by an O atom or an added H. r²SCAN relaxed the likeliest forms, and some that were built by rule, with the charge +4, +3, +2, +1, 0 or −1. In each charge that it held, it also relaxed any new form among the lowest two that another learned potential found from those forms and 32 or more distortions. That search had two rounds, whose starts and forms are counted together, repeats included. The second had more and other distortions, and handed up to twice as many forms to r²SCAN. In the end, in the model of the images, one Gaussian and its dipole were replaced, unless that gave a lower energy, by three Gaussian charges of either sign, at the defect's centre and 4 Å above and below it, which add up to its own and are fitted to the far atoms' potential. The forms were then ranked again. HSE06 relaxed the lowest of them and further starts, with the charge +4, +3, +2, +1 or 0. Each charge's lowest state was then solved again, in every functional, with a free spin and a search for lower electronic states. A charge counts only if it stays at the defect. Its periodic images are removed by this study's own solution of Komsa and Pasquarello's model, with a Gaussian charge and a fitted dipole between layers of calculated permittivity, lined up at the far atoms. As a check, HSE06 relaxed each state again in a cell of twice the area, without that search. A layer's band edges are calculated apart, in the same functional on a k-mesh, and lined up by the potential at its inner atoms. They are the bulk material's, and lack a thin layer's confinement, though a monolayer's are those of the lone sheet. A crystal's have r²SCAN's shift from spin–orbit coupling, which nothing else has, and a glass's lie in the tails of its bands. No energy has vibrations or temperature.", "known_errors": "Against 10 measured levels of dangling bonds at Si and SiC under SiO₂, HSE06 was 0.58 eV off on average (28% of the gap). That failed our check, as it did no better between like cases than predicting no change. On Si its +1/0 levels were on average 0.31 eV too low (28%), and its 0/−1 levels 0.13 eV too high (12%). On SiC those of a C adatom over a second-layer C, which may not be the measured centre, were 2.01 eV too high (62%). Against 46 measured levels of main-group defects in bulk crystals, placed in the middle of such stacks' channels, HSE06 gave a value for 43, and was 0.13 eV off on average (7% of the gap). That missed our marks, but beat predicting no change between like cases. Against 24 measured levels of transition metals placed likewise, HSE06 was 0.18 eV off on average (13% of the gap). That passed our check. Against 9 measured levels in insulators, which are less surely assigned, HSE06 gave a value for 7, and was 0.54 eV off on average (8% of the insulator's calculated gap), mostly too low. That missed our marks, but beat predicting no change between like cases. Against 36 measured valence offsets at insulators, HSE06 was 0.73 eV off on average (36% of their size), mostly too low. That missed our marks, but beat predicting no change between like cases. HSE06's isotropic hyperfine couplings were a median of 22% from 9 measured ones. That missed our marks, but beat predicting no change between like cases. A 4×4 k-mesh moved r²SCAN's formation energies of seven defects by up to 0.03 eV (about 1%) in a stack on Si that is 12 Å wide, and a Si vacancy's by 0.18 eV (about 5%) in one of 11 Å. The search for forms had one round unless the method says two, and it can miss a lower one, above all in a glass. After one round, a harder search put some charge over 0.1 eV lower in r²SCAN in 18 of 70 random defects, by 0.55 eV on average (19% of those formation energies) and up to 1.3. After two, a third round did so in 8 of 50 others, by 0.47 eV on average (23% of those formation energies) and up to 1.0. A state with fewer than two unpaired electrons had our DFT code's light search for lower electronic states, and its standard one lowered none of 180 such states. In 139 defects, VASP's r²SCAN levels on the same structures differed by 0.02 eV on average (0.8% of the first layer's HSE06 gap).", "notes": ["In HSE06 these atoms have left their sites in the clean stack, by up to 1.7 Å: in charge +4, +3 and +2, In34 and Zn58. The energies and levels of such a charge include that rearrangement.", "In HSE06's charge +4, +3 and +2 the stack has rebonded well beyond the defect, and an atom over 5 Å away has moved by over 1 Å. Its energy and levels include that rearrangement.", "In a cell of twice the area, charge +1 relaxed to other bonds, which is part of its change there.", "In HSE06's charge +4, +3 and +2 the atoms that have moved or rebonded reach nearly or right across the cell, so that form may need its own periodic images. ", "In HSE06 the far atoms' potential fits the model of charge +4 poorly, so its correction is less sure.", "A level within about 1 eV of an edge of amorphous In₃GaZn₂O₈ may be that of a carrier which the glass traps by itself, beside the defect.", "In charge +4 it lies 5.5 Å into the amorphous In₃GaZn₂O₈ from interface 2, amorphous In₃GaZn₂O₈ over amorphous Al₂O₃.", "In charge +3 it lies 4.6 Å into the amorphous In₃GaZn₂O₈ from interface 2, amorphous In₃GaZn₂O₈ over amorphous Al₂O₃.", "In charge +2 it lies 4.5 Å into the amorphous In₃GaZn₂O₈ from interface 2, amorphous In₃GaZn₂O₈ over amorphous Al₂O₃.", "At a level outside the gap of amorphous In₃GaZn₂O₈, one of the two charges would in time give its carrier to those bands. It stays at the defect here, since this thin cell's gap is wider or its own atoms hold it."], "conventions": "Edges, levels and orbitals count from each functional's own valence edge of amorphous In₃GaZn₂O₈, where that layer comes nearest to the defect. A formation energy has the Fermi level there, and exchanges atoms with graphite. A solid element has its r²SCAN structure, a dense k-mesh, and no spin unless it's Cr, Mn, Fe, Co or Ni. Atoms keep their numbers in the clean stack. The near atoms' places count from the defect's centre, with z across the layers. Each is at its periodic image nearest that, so a bond may cross the cell's edge. An IAO charge is an atom's charge in our DFT code's intrinsic atomic orbitals. A distortion includes any shift of whole layers against each other, which so small a cell can exaggerate.", "band_edges_eV": {"HSE06": {"amorphous In₃GaZn₂O₈": {"valence": 0.0, "conduction": 2.26}, "amorphous Al₂O₃": {"valence": -0.49, "conduction": 4.94}}, "HISS": {"amorphous In₃GaZn₂O₈": {"valence": 0.0, "conduction": 3.19}, "amorphous Al₂O₃": {"valence": -0.59, "conduction": 5.92}}, "TASK": {"amorphous In₃GaZn₂O₈": {"valence": 0.0, "conduction": 2.07}, "amorphous Al₂O₃": {"valence": -0.62, "conduction": 5.5}}, "r²SCAN": {"amorphous In₃GaZn₂O₈": {"valence": 0.0, "conduction": 1.18}, "amorphous Al₂O₃": {"valence": -0.5, "conduction": 3.87}}}, "lowest held charges as the Fermi level rises through the gap of amorphous In₃GaZn₂O₈": {"HSE06": ["+4"], "HISS": ["+4", "+2"], "TASK": ["+4", "+2"], "r²SCAN": ["+4"]}, "charge_transition_levels": [{"charges": "+4/+3", "eV": {"HSE06": 4.3, "HISS": 5.05, "TASK": 3.16, "r²SCAN": 3.22}, "against amorphous In₃GaZn₂O₈": {"over the conduction edge": ["HSE06", "HISS", "TASK", "r²SCAN"]}, "in_HSE06": {"both_charges_can_be_the_lowest": false, "mass_weighted_distortion_angstrom_root_u": 14.4, "note": "The two charges differ in their bonds, so the distortion and any relaxation energy include that rebonding, which may have a barrier.", "from the edges of amorphous In₃GaZn₂O₈, eV": {"over_valence": 4.3, "under_conduction": -2.03}, "from the edges of amorphous Al₂O₃, eV": {"over_valence": 4.79, "under_conduction": 0.65}}}, {"charges": "+4/+2", "eV": {"HSE06": 2.56, "HISS": 3.13, "TASK": 1.7, "r²SCAN": 1.66}, "against amorphous In₃GaZn₂O₈": {"over the conduction edge": ["HSE06", "r²SCAN"], "in the gap": ["HISS", "TASK"]}, "in_HSE06": {"both_charges_can_be_the_lowest": true, "mass_weighted_distortion_angstrom_root_u": 15.6, "note": "The two charges differ in their bonds, so the distortion and any relaxation energy include that rebonding, which may have a barrier.", "from the edges of amorphous In₃GaZn₂O₈, eV": {"over_valence": 2.56, "under_conduction": -0.3}, "from the edges of amorphous Al₂O₃, eV": {"over_valence": 3.05, "under_conduction": 2.39}}}, {"charges": "+3/+2", "eV": {"HSE06": 0.82, "HISS": 1.22, "TASK": 0.23, "r²SCAN": 0.11}, "against amorphous In₃GaZn₂O₈": {"in the gap": ["HSE06", "HISS", "TASK", "r²SCAN"]}, "in_HSE06": {"both_charges_can_be_the_lowest": false, "mass_weighted_distortion_angstrom_root_u": 4.3, "note": "The two charges differ in their bonds, so the distortion and any relaxation energy include that rebonding, which may have a barrier.", "from the edges of amorphous In₃GaZn₂O₈, eV": {"over_valence": 0.82, "under_conduction": 1.44}, "from the edges of amorphous Al₂O₃, eV": {"over_valence": 1.31, "under_conduction": 4.12}, "at the fixed atoms of charge +3": {"vertical_level_eV": 2.33, "relaxation_energy_eV": 1.51}, "at the fixed atoms of charge +2": {"vertical_level_eV": -0.47, "relaxation_energy_eV": 1.29}}}, {"charges": "+2/+1", "eV": {"HSE06": 4.34, "HISS": 4.96, "TASK": 2.95, "r²SCAN": 3.11}, "against amorphous In₃GaZn₂O₈": {"over the conduction edge": ["HSE06", "HISS", "TASK", "r²SCAN"]}, "in_HSE06": {"both_charges_can_be_the_lowest": false, "mass_weighted_distortion_angstrom_root_u": 32.8, "note": "The two charges differ in their bonds, so the distortion and any relaxation energy include that rebonding, which may have a barrier.", "from the edges of amorphous In₃GaZn₂O₈, eV": {"over_valence": 4.34, "under_conduction": -2.08}, "from the edges of amorphous Al₂O₃, eV": {"over_valence": 4.84, "under_conduction": 0.6}, "at the fixed atoms of charge +1": {"vertical_level_eV": 0.15, "relaxation_energy_eV": 4.19}}}, {"charges": "+2/0", "eV": {"HSE06": 3.21, "HISS": 3.79, "TASK": 2.15, "r²SCAN": 2.19}, "against amorphous In₃GaZn₂O₈": {"over the conduction edge": ["HSE06", "HISS", "TASK", "r²SCAN"]}, "in_HSE06": {"both_charges_can_be_the_lowest": true, "mass_weighted_distortion_angstrom_root_u": 34.6, "note": "The two charges differ in their bonds, so the distortion and any relaxation energy include that rebonding, which may have a barrier.", "from the edges of amorphous In₃GaZn₂O₈, eV": {"over_valence": 3.21, "under_conduction": -0.94}, "from the edges of amorphous Al₂O₃, eV": {"over_valence": 3.7, "under_conduction": 1.74}}}, {"charges": "+1/0", "eV": {"HSE06": 2.07, "HISS": 2.61, "TASK": 1.35, "r²SCAN": 1.27}, "against amorphous In₃GaZn₂O₈": {"in the gap": ["HSE06", "HISS", "TASK"], "over the conduction edge": ["r²SCAN"]}, "in_HSE06": {"both_charges_can_be_the_lowest": false, "mass_weighted_distortion_angstrom_root_u": 10.6, "note": "The two charges differ in their bonds, so the distortion and any relaxation energy include that rebonding, which may have a barrier.", "note_on_the_distortion": "Its largest move is O222's, about 6 Å from the defect, and may be a rearrangement of the stack's own. The atoms within 5 Å of the defect give 7.4 Å√u.", "from the edges of amorphous In₃GaZn₂O₈, eV": {"over_valence": 2.07, "under_conduction": 0.19}, "from the edges of amorphous Al₂O₃, eV": {"over_valence": 2.57, "under_conduction": 2.87}, "at the fixed atoms of charge 0": {"vertical_level_eV": 0.74, "relaxation_energy_eV": 1.33}, "eV in a cell of twice the area": 2.0}}], "U = E(q+1) + E(q−1) − 2E(q), in eV, by q": {"+3": {"HSE06": -3.48, "HISS": -3.82, "TASK": -2.93, "r²SCAN": -3.11}, "+2": {"HSE06": 3.52, "HISS": 3.74, "TASK": 2.72, "r²SCAN": 3.0}, "+1": {"HSE06": -2.27, "HISS": -2.35, "TASK": -1.61, "r²SCAN": -1.83}}, "charge_states": [{"charge": "+4", "formation_energy_eV": {"HSE06": -8.33, "HISS": -10.74, "r²SCAN": -4.5}, "in_HSE06": {"net_spin_moment_mu_B": 0, "atoms": [{"atom": "C271", "bonds_angstrom": {"O67": 1.252, "O231": 1.282, "O195": 1.307}, "bond_angles_degrees": [117.4, 119.9, 122.4], "iao_charge": 0.73}, {"atom": "In4", "bonds_angstrom": {"O127": 2.055, "O247": 2.105, "O198": 2.13, "O232": 2.177, "O87": 2.331}, "iao_charge": 1.15, "iao_charge_in_the_clean_stack": 1.15}, {"atom": "O227", "bonds_angstrom": {"Zn42": 1.948, "Zn58": 2.009, "In34": 2.083, "In23": 2.157}, "bond_angles_degrees": [91.9, 98.7, 104.8, 111.9, 114.8, 130.4], "iao_charge": -1.04, "iao_charge_in_the_clean_stack": -1.07}, {"atom": "In6", "bonds_angstrom": {"O85": 2.068, "O103": 2.089, "O266": 2.101, "O258": 2.108, "O132": 2.474}, "iao_charge": 1.2, "iao_charge_in_the_clean_stack": 1.19}, {"atom": "O224", "bonds_angstrom": {"Zn50": 1.907, "Zn56": 2.01, "In36": 2.249, "In33": 2.267}, "bond_angles_degrees": [87.8, 90.5, 91.6, 93.6, 130.4, 137.9], "iao_charge": -1.1, "iao_charge_in_the_clean_stack": -1.1}, {"atom": "In9", "bonds_angstrom": {"O128": 2.044, "O92": 2.119, "O97": 2.125, "O93": 2.14, "O89": 2.235}, "iao_charge": 1.26, "iao_charge_in_the_clean_stack": 1.19}, {"atom": "O96", "bonds_angstrom": {"Al143": 1.811, "Ga5": 1.971, "In19": 1.978}, "bond_angles_degrees": [102.7, 125.1, 126.4], "iao_charge": -0.83, "iao_charge_in_the_clean_stack": -0.83}, {"atom": "In13", "bonds_angstrom": {"O129": 2.014, "O85": 2.075, "O95": 2.097, "O245": 2.105, "O140": 2.107}, "iao_charge": 1.16, "iao_charge_in_the_clean_stack": 1.19}], "new_bonds_angstrom": {"In6–O132": 2.47, "Ga16–O238": 2.11, "In23–O127": 2.08, "In27–O120": 2.29, "In27–O252": 2.29, "In31–O106": 2.49, "In33–O224": 2.27, "In34–O227": 2.08, "In34–O256": 2.15, "In35–O65": 2.23, "Zn43–O104": 2.15, "Zn52–O126": 2.26, "Zn58–O198": 2.04, "Zn59–O138": 2.24, "O67–C271": 1.25, "O73–Al181": 2.1, "Al170–O222": 1.83, "O195–C271": 1.31, "O231–C271": 1.28}, "broken_bonds_angstrom": {"In4–O227": 3.22, "In6–O224": 3.56, "In9–O96": 2.85, "In13–O258": 3.33, "Ga20–O67": 3.36, "In26–O76": 3.17, "In27–O198": 2.91, "In28–O94": 3.4, "In33–O67": 2.91, "In33–O127": 3.72, "In34–O67": 3.16, "In34–O195": 2.54, "In34–O231": 3.34, "Zn41–O132": 2.7, "Zn43–O85": 3.0, "Zn46–O92": 3.19, "Zn52–O265": 2.4, "Zn58–O256": 3.43, "Zn59–O266": 2.42, "O97–Al187": 2.92, "Al159–O249": 2.43, "Al165–O222": 3.12, "Al170–O252": 2.61}, "largest_move_of_a_host_atom_angstrom": {"within 5 Å": 1.75, "beyond": 1.61}, "included_correction_for_periodic_images_eV": 1.19, "near_atoms_angstrom": {"O121": [-0.08, -0.44, 0.08], "Zn48": [1.78, 0.05, 0.25], "Ga5": [-1.07, -0.67, -1.56], "In34": [-1.38, 0.14, 1.51], "O135": [-1.17, 1.25, -1.83], "O96": [-0.82, -2.62, -1.46], "O93": [2.77, -0.35, -1.37], "O76": [2.48, 1.88, 0.45], "O243": [-0.35, -0.91, 3.02], "O256": [-2.59, 1.71, 0.68], "O257": [-2.95, -0.65, -1.1], "O89": [0.02, -1.16, -3.12], "O247": [2.56, -1.08, 1.93], "In9": [1.87, -2.07, -2.25], "O67": [0.85, 1.8, 3.02], "C271": [-0.31, 2.26, 2.99], "Zn58": [-3.56, -1.57, 0.51], "O227": [-3.26, -0.48, 2.17], "In19": [-1.32, -3.79, 0.05], "O231": [-0.62, 3.3, 2.29], "O128": [2.57, -3.12, -0.65], "O195": [-1.29, 1.62, 3.57], "O238": [-2.47, -2.97, 1.52], "In33": [1.71, -0.85, 3.87], "Al143": [-0.81, -3.11, -3.2], "Zn42": [-4.24, 1.18, 1.86], "Zn50": [-0.98, -0.15, 4.74], "O92": [0.93, -3.73, -3.18], "O87": [4.98, 0.77, 1.16], "In4": [4.65, -1.37, 2.03], "O97": [2.76, -1.81, -4.17], "O198": [5.45, -1.68, 0.08], "In23": [-3.83, -1.55, 3.95], "O95": [-2.41, -3.16, 4.22], "O224": [0.49, -0.78, 5.78], "O258": [-2.8, -0.14, 5.27], "O232": [-5.02, -3.02, 2.51], "O127": [5.41, -0.47, 3.71], "In36": [1.06, -2.87, 6.38], "Zn56": [2.05, -0.01, 6.78], "O132": [-2.35, 2.28, 6.69], "In13": [-2.72, -3.32, 6.28], "O245": [-0.73, -3.95, 6.47], "O140": [-4.62, -2.82, 5.52], "In6": [-2.62, -0.08, 7.37], "O266": [-0.99, 0.74, 8.43], "O85": [-2.41, -2.06, 7.91], "O103": [-3.87, 1.01, 8.64], "O129": [-3.21, -4.75, 7.62]}}}, {"charge": "+3", "formation_energy_eV": {"HSE06": -4.03, "HISS": -5.69, "r²SCAN": -1.28}, "in_HSE06": {"net_spin_moment_mu_B": 1, "atoms": [{"atom": "C271", "bonds_angstrom": {"O67": 1.216, "O231": 1.229, "In22": 2.549}, "bond_angles_degrees": [95.2, 132.4, 132.4], "iao_charge": 0.5}, {"atom": "In4", "bonds_angstrom": {"O127": 2.064, "O247": 2.1, "O198": 2.138, "O232": 2.161, "O87": 2.284}, "iao_charge": 1.14, "iao_charge_in_the_clean_stack": 1.15}, {"atom": "O227", "bonds_angstrom": {"Zn58": 1.942, "Zn42": 1.963, "In23": 2.137, "In34": 2.14}, "bond_angles_degrees": [94.7, 99.3, 104.3, 112.3, 116.1, 126.7], "iao_charge": -1.05, "iao_charge_in_the_clean_stack": -1.07}, {"atom": "In6", "bonds_angstrom": {"O258": 2.075, "O103": 2.079, "O266": 2.086, "O85": 2.086}, "bond_angles_degrees": [87.4, 89.7, 107.1, 120.6, 126.9, 126.9], "iao_charge": 1.22, "iao_charge_in_the_clean_stack": 1.19}, {"atom": "O224", "bonds_angstrom": {"Zn50": 1.948, "Zn56": 1.984, "In36": 2.201, "In33": 2.264}, "bond_angles_degrees": [88.8, 90.7, 92.7, 94.6, 130.4, 135.0], "iao_charge": -1.09, "iao_charge_in_the_clean_stack": -1.1}, {"atom": "In9", "bonds_angstrom": {"O128": 2.05, "O92": 2.119, "O97": 2.128, "O93": 2.145, "O89": 2.23}, "iao_charge": 1.24, "iao_charge_in_the_clean_stack": 1.19}, {"atom": "O96", "bonds_angstrom": {"Al143": 1.827, "In19": 1.983, "Ga5": 1.998}, "bond_angles_degrees": [104.6, 124.2, 125.0], "iao_charge": -0.83, "iao_charge_in_the_clean_stack": -0.83}, {"atom": "Ga20", "bonds_angstrom": {"O76": 1.816, "O265": 1.82, "O87": 1.863, "O63": 1.912}, "bond_angles_degrees": [93.7, 99.2, 106.2, 108.9, 111.9, 136.4], "iao_charge": 1.03, "iao_charge_in_the_clean_stack": 1.01}], "new_bonds_angstrom": {"Ga16–O238": 2.05, "In22–C271": 2.55, "In23–O127": 2.08, "In27–O120": 2.29, "In33–O224": 2.26, "In34–O227": 2.14, "In34–O256": 2.3, "In35–O65": 2.22, "Zn52–O126": 2.26, "Zn58–O198": 2.12, "O67–C271": 1.22, "O73–Al181": 2.12, "Al170–O222": 2.03, "O231–C271": 1.23}, "broken_bonds_angstrom": {"In4–O227": 3.2, "In6–O224": 3.53, "In9–O96": 2.79, "Ga20–O67": 3.03, "In22–O231": 2.93, "In26–O76": 3.06, "In27–O198": 2.84, "In28–O94": 3.43, "In33–O67": 3.09, "In33–O127": 3.76, "In34–O67": 3.01, "Zn46–O92": 3.24, "Zn52–O265": 2.37, "Zn58–O256": 3.24, "O97–Al187": 2.86, "Al159–O249": 2.42, "Al165–O222": 3.11}, "largest_move_of_a_host_atom_angstrom": {"within 5 Å": 1.41, "beyond": 1.41}, "hirshfeld_spins": {"C271": 0.4, "O231": 0.17, "O67": 0.14, "In22": 0.08}, "hyperfine_couplings_MHz": [{"atom": "C271", "isotope": "C-13", "isotropic": 333.0, "principal_values": [289.4, 294.4, 415.2]}, {"atom": "O231", "isotope": "O-17", "isotropic": -68.3, "principal_values": [-133.2, -38.6, -33.2]}, {"atom": "In22", "isotope": "In-115", "isotropic": 60.0, "principal_values": [31.4, 34.3, 114.4]}, {"atom": "O67", "isotope": "O-17", "isotropic": -34.5, "principal_values": [-88.7, -10.8, -4.2]}], "localised_orbitals": [{"eV": -0.3, "spin": "up", "filling": 1.0, "share_on_the_near_atoms": 0.86, "largest_shares": {"C271": 0.31, "O231": 0.16, "O67": 0.14, "O203": 0.09}}, {"eV": 2.0, "spin": "down", "filling": 0.0, "share_on_the_near_atoms": 0.64, "largest_shares": {"C271": 0.21, "O231": 0.09, "In22": 0.07, "O67": 0.07}}], "included_correction_for_periodic_images_eV": 0.8, "near_atoms_angstrom": {"O121": [-0.16, -0.31, 0.23], "Zn48": [1.73, 0.07, 0.28], "Ga5": [-1.02, -0.59, -1.43], "In34": [-1.32, 0.44, 1.83], "O135": [-1.19, 1.29, -1.82], "O231": [-0.48, 2.57, 1.4], "O96": [-0.79, -2.58, -1.41], "O93": [2.75, -0.38, -1.32], "O76": [2.54, 1.89, 0.38], "O257": [-2.94, -0.64, -1.14], "O243": [-0.26, -0.96, 3.08], "O89": [0.02, -1.13, -3.06], "O256": [-2.8, 1.74, 0.62], "O247": [2.6, -1.08, 1.94], "C271": [0.5, 2.69, 2.13], "O67": [1.14, 1.89, 2.78], "In9": [1.84, -2.1, -2.21], "Zn58": [-3.46, -1.43, 0.56], "O227": [-3.23, -0.44, 2.21], "In19": [-1.33, -3.77, 0.08], "O128": [2.6, -3.15, -0.63], "O238": [-2.51, -2.95, 1.51], "In33": [1.74, -0.93, 3.89], "Al143": [-0.81, -3.06, -3.18], "Ga20": [3.88, 2.24, 1.55], "Zn42": [-4.24, 1.22, 1.92], "Zn50": [-0.96, -0.16, 4.83], "O92": [0.89, -3.74, -3.16], "O87": [5.0, 0.8, 1.15], "In4": [4.69, -1.3, 2.0], "O97": [2.65, -1.83, -4.16], "In22": [0.72, 5.21, 1.81], "In23": [-3.79, -1.59, 3.93], "O198": [5.5, -1.63, 0.05], "O265": [4.03, 2.52, 3.34], "O224": [0.57, -0.84, 5.83], "O63": [4.69, 3.91, 1.09], "O258": [-2.56, -0.92, 5.66], "O232": [-5.06, -2.99, 2.48], "O127": [5.47, -0.46, 3.72], "Zn56": [2.12, -0.02, 6.76], "In36": [1.11, -2.9, 6.38], "In6": [-2.42, -0.33, 7.64], "O266": [-0.87, 0.76, 8.52], "O85": [-2.17, -2.32, 8.21], "O103": [-3.74, 0.91, 8.67]}}}, {"charge": "+2", "formation_energy_eV": {"HSE06": -3.21, "HISS": -4.47, "r²SCAN": -1.18}, "in_HSE06": {"net_spin_moment_mu_B": 0, "atoms": [{"atom": "C271", "bonds_angstrom": {"O67": 1.254, "O231": 1.28, "In22": 2.209}, "bond_angles_degrees": [112.4, 117.9, 129.7], "iao_charge": 0.33}, {"atom": "In4", "bonds_angstrom": {"O127": 2.07, "O247": 2.105, "O198": 2.141, "O232": 2.166, "O87": 2.298}, "iao_charge": 1.14, "iao_charge_in_the_clean_stack": 1.15}, {"atom": "O227", "bonds_angstrom": {"Zn58": 1.935, "Zn42": 1.969, "In23": 2.129, "In34": 2.16}, "bond_angles_degrees": [95.5, 100.3, 102.7, 111.9, 115.4, 127.5], "iao_charge": -1.05, "iao_charge_in_the_clean_stack": -1.07}, {"atom": "In6", "bonds_angstrom": {"O258": 2.066, "O103": 2.081, "O85": 2.082, "O266": 2.089}, "bond_angles_degrees": [87.4, 89.4, 107.4, 120.7, 126.5, 127.4], "iao_charge": 1.22, "iao_charge_in_the_clean_stack": 1.19}, {"atom": "O224", "bonds_angstrom": {"Zn50": 1.933, "Zn56": 1.972, "In36": 2.179, "In33": 2.321}, "bond_angles_degrees": [87.5, 89.5, 93.0, 95.3, 129.8, 134.9], "iao_charge": -1.1, "iao_charge_in_the_clean_stack": -1.1}, {"atom": "In9", "bonds_angstrom": {"O128": 2.042, "O92": 2.127, "O93": 2.136, "O97": 2.139, "O89": 2.224}, "iao_charge": 1.24, "iao_charge_in_the_clean_stack": 1.19}, {"atom": "O96", "bonds_angstrom": {"Al143": 1.831, "In19": 1.986, "Ga5": 2.011}, "bond_angles_degrees": [104.7, 123.9, 124.3], "iao_charge": -0.83, "iao_charge_in_the_clean_stack": -0.83}, {"atom": "Ga20", "bonds_angstrom": {"O265": 1.814, "O76": 1.815, "O87": 1.867, "O63": 1.916}, "bond_angles_degrees": [94.1, 97.7, 105.6, 108.7, 112.9, 137.6], "iao_charge": 1.03, "iao_charge_in_the_clean_stack": 1.01}], "new_bonds_angstrom": {"Ga16–O238": 2.05, "In22–C271": 2.21, "In23–O127": 2.09, "In27–O120": 2.32, "In33–O224": 2.32, "In34–O227": 2.16, "In34–O256": 2.41, "In35–O65": 2.23, "Zn52–O126": 2.2, "Zn58–O198": 2.15, "O67–C271": 1.25, "Al170–O222": 2.08, "O231–C271": 1.28}, "broken_bonds_angstrom": {"In4–O227": 3.26, "In6–O224": 3.51, "In9–O96": 2.72, "Ga20–O67": 3.1, "In22–O231": 2.94, "In26–O76": 2.98, "In27–O198": 2.81, "In28–O94": 3.31, "In33–O67": 3.26, "In33–O127": 3.76, "In34–O67": 2.89, "Zn46–O92": 3.16, "Zn52–O265": 2.49, "Zn58–O256": 3.14, "O97–Al187": 2.83, "Al159–O249": 2.41, "Al165–O222": 3.09}, "largest_move_of_a_host_atom_angstrom": {"within 5 Å": 1.33, "beyond": 1.36}, "localised_orbitals": [{"eV": -0.03, "spin": "both", "filling": 1.0, "share_on_the_near_atoms": 0.85, "largest_shares": {"C271": 0.26, "O67": 0.14, "O231": 0.11, "O203": 0.08}}], "included_correction_for_periodic_images_eV": 0.38, "near_atoms_angstrom": {"O121": [-0.16, -0.31, 0.23], "Zn48": [1.72, 0.11, 0.27], "Ga5": [-1.02, -0.59, -1.43], "In34": [-1.27, 0.5, 1.88], "O135": [-1.2, 1.29, -1.86], "O231": [-0.7, 2.54, 1.44], "O96": [-0.75, -2.58, -1.42], "O93": [2.73, -0.37, -1.34], "O257": [-2.93, -0.67, -1.15], "O76": [2.59, 1.9, 0.32], "O243": [-0.26, -0.96, 3.09], "O89": [0.0, -1.13, -3.08], "O256": [-2.9, 1.69, 0.56], "O247": [2.6, -1.07, 1.92], "O67": [1.02, 2.06, 2.68], "In9": [1.81, -2.09, -2.21], "C271": [0.36, 2.92, 2.06], "Zn58": [-3.42, -1.41, 0.58], "O227": [-3.19, -0.43, 2.23], "In19": [-1.27, -3.76, 0.09], "O128": [2.61, -3.12, -0.64], "O238": [-2.46, -2.94, 1.51], "In33": [1.73, -0.9, 3.87], "Al143": [-0.82, -3.07, -3.18], "Ga20": [3.9, 2.24, 1.54], "Zn42": [-4.25, 1.2, 1.92], "Zn50": [-0.96, -0.19, 4.87], "O92": [0.89, -3.75, -3.17], "O87": [4.99, 0.77, 1.16], "In4": [4.69, -1.34, 2.0], "O97": [2.65, -1.86, -4.16], "In22": [0.72, 5.09, 1.85], "In23": [-3.77, -1.59, 3.92], "O198": [-5.49, -1.64, 0.05], "O265": [4.02, 2.49, 3.33], "O224": [0.56, -0.84, 5.87], "O63": [4.72, 3.91, 1.11], "O258": [-2.57, -0.94, 5.7], "O232": [-5.0, -3.0, 2.49], "O127": [5.47, -0.48, 3.72], "Zn56": [2.12, -0.01, 6.74], "In36": [1.11, -2.89, 6.38], "In6": [-2.41, -0.33, 7.67], "O266": [-0.87, 0.77, 8.54], "O85": [-2.16, -2.32, 8.24], "O103": [-3.74, 0.9, 8.69]}}, "higher_forms_without_the_electronic_search": {"r²SCAN": [{"eV_higher": 0.15, "net_spin_moment_mu_B": 0, "new_bonds_angstrom": {"Ga16–O238": 2.08, "In22–C271": 2.22, "In23–O127": 2.1, "In27–O120": 2.37, "In34–O227": 2.18, "In34–O256": 2.39, "In35–O65": 2.24, "Zn52–O126": 2.14, "Zn58–O198": 2.17, "O67–C271": 1.26, "Al170–O222": 2.03, "O231–C271": 1.29}, "broken_bonds_angstrom": {"In4–O227": 3.23, "Ga20–O67": 3.06, "In22–O231": 2.96, "In26–O76": 2.89, "In27–O198": 2.72, "In28–O94": 3.12, "In33–O67": 3.31, "In33–O127": 3.59, "In34–O67": 2.89, "Zn46–O92": 2.97, "Zn52–O265": 2.68, "Zn58–O256": 3.09, "O97–Al187": 2.81, "Al159–O249": 2.44, "Al165–O222": 3.06}}, {"eV_higher": 0.4, "net_spin_moment_mu_B": 0, "new_bonds_angstrom": {"Ga5–O73": 2.23, "Ga5–O118": 2.1, "Ga5–C271": 2.11, "Ga15–O203": 2.18, "Zn46–O77": 2.18, "Zn46–O128": 2.3, "O121–C271": 1.29, "O135–C271": 1.28}, "broken_bonds_angstrom": {"Ga5–O121": 2.97, "Ga5–O135": 2.99, "In32–O135": 3.07, "Zn46–O136": 2.94}}, {"eV_higher": 0.93, "net_spin_moment_mu_B": 0, "new_bonds_angstrom": {"Ga5–O73": 2.24, "Ga5–O118": 1.91, "In23–O127": 2.24, "In27–O120": 2.46, "In28–C271": 2.4, "In33–O242": 2.36, "Zn46–O77": 2.14, "Zn46–O128": 2.13, "O121–C271": 1.28, "O135–C271": 1.31, "Al170–O222": 2.18}, "broken_bonds_angstrom": {"Ga5–O121": 3.44, "Ga5–O135": 2.91, "In28–O94": 3.58, "In32–O135": 2.65, "In33–O67": 3.19, "In33–O127": 2.52, "Zn46–O136": 3.16, "O89–Al143": 2.82, "O97–Al187": 2.73, "Al165–O222": 2.86}}, {"eV_higher": 0.99, "net_spin_moment_mu_B": 0, "new_bonds_angstrom": {"Ga5–O73": 2.16, "Ga5–O118": 1.98, "Ga15–O203": 2.14, "In27–O252": 2.41, "Zn46–O77": 2.16, "Zn46–O128": 2.26, "Zn48–C271": 2.13, "O121–C271": 1.26, "O135–C271": 1.29}, "broken_bonds_angstrom": {"Ga5–O135": 3.36, "In32–O135": 3.16, "In34–O121": 3.42, "Zn46–O136": 2.98, "Zn48–O121": 2.62, "Al150–O236": 2.56}}, {"eV_higher": 1.05, "net_spin_moment_mu_B": 0, "new_bonds_angstrom": {"Ga5–C271": 2.11, "Ga15–O203": 2.19, "Zn46–O77": 2.21, "Zn46–O128": 2.24, "O121–C271": 1.35, "O135–C271": 1.43, "O256–C271": 1.45}, "broken_bonds_angstrom": {"Ga5–O121": 3.01, "Ga5–O135": 2.82, "In35–O256": 2.81, "Zn42–O256": 2.93, "Zn46–O136": 2.93}}, {"eV_higher": 1.96, "net_spin_moment_mu_B": 0, "new_bonds_angstrom": {"Ga5–O118": 2.03, "In27–O120": 2.39, "In34–O110": 2.37, "Zn48–C271": 2.04, "O121–C271": 1.13, "Al170–O222": 2.04}, "broken_bonds_angstrom": {"Ga5–O121": 3.6, "In26–O76": 2.99, "In28–O94": 3.06, "Zn48–O121": 2.94, "O97–Al187": 2.71, "Al159–O249": 2.51, "Al165–O222": 2.99}}]}}, {"charge": "+1", "formation_energy_eV": {"HSE06": 1.13, "HISS": 0.49, "r²SCAN": 1.93}, "in_HSE06": {"net_spin_moment_mu_B": 1, "atoms": [{"atom": "C271", "bonds_angstrom": {"O121": 1.188, "Zn48": 2.072, "Ga5": 2.215}, "bond_angles_degrees": [113.2, 116.5, 129.9], "iao_charge": -0.08}, {"atom": "Ga5", "bonds_angstrom": {"O257": 1.874, "O89": 1.911, "O135": 1.983, "O96": 2.001, "C271": 2.215}, "iao_charge": 1.01, "iao_charge_in_the_clean_stack": 1.07}, {"atom": "O121", "bonds_angstrom": {"C271": 1.188, "In34": 2.265}, "bond_angles_degrees": [134.9], "iao_charge": -0.29, "iao_charge_in_the_clean_stack": -0.97}, {"atom": "In26", "bonds_angstrom": {"O93": 2.091, "O80": 2.093, "O69": 2.108, "O198": 2.22, "O87": 2.254}, "iao_charge": 1.19, "iao_charge_in_the_clean_stack": 1.22}, {"atom": "O76", "bonds_angstrom": {"Ga20": 1.858, "Zn48": 1.948, "In28": 2.024}, "bond_angles_degrees": [105.1, 119.7, 134.3], "iao_charge": -0.95, "iao_charge_in_the_clean_stack": -0.91}, {"atom": "In28", "bonds_angstrom": {"O76": 2.024, "O114": 2.048, "O214": 2.055, "O77": 2.074}, "bond_angles_degrees": [91.2, 97.2, 97.6, 102.4, 117.0, 151.9], "iao_charge": 1.26, "iao_charge_in_the_clean_stack": 1.25}, {"atom": "O94", "bonds_angstrom": {"Al155": 1.828, "Al148": 1.838, "Zn49": 2.003}, "bond_angles_degrees": [93.1, 128.0, 136.6], "iao_charge": -1.02, "iao_charge_in_the_clean_stack": -0.95}, {"atom": "Zn48", "bonds_angstrom": {"O93": 1.942, "O76": 1.948, "O247": 1.971, "C271": 2.072}, "bond_angles_degrees": [97.5, 106.1, 107.1, 112.9, 114.5, 117.2], "iao_charge": 1.5, "iao_charge_in_the_clean_stack": 1.52}], "new_bonds_angstrom": {"Ga5–C271": 2.21, "In27–O120": 2.48, "Zn48–C271": 2.07, "O121–C271": 1.19, "Al170–O222": 2.13}, "broken_bonds_angstrom": {"Ga5–O121": 2.9, "In26–O76": 2.96, "In28–O94": 3.13, "Zn48–O121": 2.81, "O97–Al187": 2.71, "Al159–O249": 2.43, "Al165–O222": 2.99}, "largest_move_of_a_host_atom_angstrom": {"within 5 Å": 0.77, "beyond": 0.65}, "hirshfeld_spins": {"C271": 0.36, "O121": 0.23, "Zn48": 0.11, "Ga5": 0.1}, "hyperfine_couplings_MHz": [{"atom": "Ga5", "isotope": "Ga-69", "isotropic": 338.8, "principal_values": [303.7, 306.0, 406.6]}, {"atom": "Zn48", "isotope": "Zn-67", "isotropic": 128.6, "principal_values": [117.0, 118.0, 150.6]}, {"atom": "O121", "isotope": "O-17", "isotropic": -22.2, "principal_values": [-108.2, 19.2, 22.3]}, {"atom": "C271", "isotope": "C-13", "isotropic": -5.1, "principal_values": [-54.7, -54.4, 93.8]}], "localised_orbitals": [{"eV": 0.72, "spin": "up", "filling": 1.0, "share_on_the_near_atoms": 0.93, "largest_shares": {"C271": 0.36, "O121": 0.2, "Zn48": 0.09, "Ga5": 0.07}}, {"eV": 3.03, "spin": "down", "filling": 0.0, "share_on_the_near_atoms": 0.79, "largest_shares": {"C271": 0.29, "O121": 0.15, "Zn48": 0.1, "Ga5": 0.08}}, {"eV": 3.99, "spin": "up", "filling": 0.0, "share_on_the_near_atoms": 0.66, "largest_shares": {"C271": 0.36, "O121": 0.14}}, {"eV": 4.32, "spin": "down", "filling": 0.0, "share_on_the_near_atoms": 0.48, "largest_shares": {"C271": 0.28, "O121": 0.1}}], "included_correction_for_periodic_images_eV": 0.1, "near_atoms_angstrom": {"C271": [0.02, -0.1, -0.09], "O121": [-0.62, 0.35, 0.81], "Zn48": [2.08, -0.03, 0.11], "Ga5": [-1.22, -0.66, -1.84], "O135": [-1.19, 1.32, -1.93], "Zn58": [-2.76, -0.53, 0.87], "O96": [-0.78, -2.58, -1.45], "In34": [-0.13, 1.53, 2.68], "O76": [2.56, 1.85, 0.14], "O257": [-2.95, -0.56, -1.12], "O238": [-1.89, -2.09, 1.63], "O93": [2.84, -0.46, -1.62], "O247": [2.74, -1.15, 1.59], "O243": [0.19, -0.58, 3.35], "O256": [-2.95, 1.66, 0.59], "O89": [-0.02, -1.17, -3.24], "In9": [1.7, -2.12, -2.26], "O114": [0.69, 3.68, -2.15], "In28": [2.49, 3.35, -1.22], "Ga20": [3.52, 2.08, 1.71], "In26": [4.73, 0.22, -1.05], "O87": [4.85, 0.83, 1.11], "O214": [3.47, 2.53, -2.83], "O77": [2.14, 4.9, 0.11], "O198": [5.37, -1.72, -0.18], "O80": [-5.41, 2.1, -1.39], "O69": [-5.46, -0.74, -2.74], "Al148": [5.34, 2.9, -3.06], "Zn49": [-5.37, 4.14, -0.58], "O94": [5.08, 4.61, -2.45], "Al155": [4.87, -4.86, -3.43]}}, "change of HSE06's formation energy in a cell of twice the area, eV": 0.05, "higher_forms_without_the_electronic_search": {"r²SCAN": [{"eV_higher": 0.49, "net_spin_moment_mu_B": 1, "new_bonds_angstrom": {"In23–O127": 2.31, "In33–O242": 2.31, "In34–C271": 2.29, "In35–C271": 2.33, "Al170–O222": 2.23, "O231–C271": 1.17}, "broken_bonds_angstrom": {"In22–O231": 2.87, "In33–O67": 3.31, "In34–O231": 2.95, "In35–O231": 3.04, "O97–Al187": 2.52, "Al165–O222": 2.75}}]}}, {"charge": "0", "formation_energy_eV": {"HSE06": 3.2, "HISS": 3.11, "r²SCAN": 3.21}, "in_HSE06": {"net_spin_moment_mu_B": 0, "atoms": [{"atom": "C271", "bonds_angstrom": {"O121": 1.256, "Zn48": 1.96, "Ga5": 2.01}, "bond_angles_degrees": [110.0, 121.4, 128.4], "iao_charge": -0.32}, {"atom": "Ga5", "bonds_angstrom": {"O257": 1.899, "O89": 1.927, "C271": 2.01, "O135": 2.011, "O96": 2.137}, "iao_charge": 0.95, "iao_charge_in_the_clean_stack": 1.07}, {"atom": "O121", "bonds_angstrom": {"C271": 1.256, "Zn58": 2.056, "In34": 2.143}, "bond_angles_degrees": [116.8, 120.6, 122.0], "iao_charge": -0.46, "iao_charge_in_the_clean_stack": -0.97}, {"atom": "Zn48", "bonds_angstrom": {"C271": 1.96, "O93": 1.99, "O76": 2.002, "O247": 2.053}, "bond_angles_degrees": [89.7, 103.2, 105.3, 115.3, 117.5, 119.1], "iao_charge": 1.45, "iao_charge_in_the_clean_stack": 1.52}], "new_bonds_angstrom": {"Ga5–C271": 2.01, "Zn48–C271": 1.96, "Zn58–O121": 2.06, "O121–C271": 1.26}, "broken_bonds_angstrom": {"Ga5–O121": 2.71, "Zn48–O121": 2.83}, "largest_move_of_a_host_atom_angstrom": {"within 5 Å": 0.96, "beyond": 0.18}, "localised_orbitals": [{"eV": 1.3, "spin": "both", "filling": 1.0, "share_on_the_near_atoms": 0.94, "largest_shares": {"C271": 0.34, "O121": 0.19, "Zn48": 0.12, "Ga5": 0.09}}, {"eV": 4.32, "spin": "both", "filling": 0.0, "share_on_the_near_atoms": 0.45, "largest_shares": {"C271": 0.23, "O121": 0.09}}], "included_correction_for_periodic_images_eV": 0.0, "near_atoms_angstrom": {"C271": [0.0, 0.0, 0.0], "O121": [-0.78, 0.34, 0.93], "Zn48": [1.95, 0.1, 0.21], "Ga5": [-1.05, -0.47, -1.65], "O135": [-1.2, 1.52, -1.92], "Zn58": [-2.66, -0.49, 0.91], "In34": [-0.11, 1.49, 2.6], "O96": [-0.7, -2.56, -1.41], "O257": [-2.87, -0.44, -1.1], "O93": [2.69, -0.54, -1.52], "O238": [-1.91, -2.16, 1.67], "In9": [1.54, -2.13, -2.08], "O89": [-0.15, -1.11, -3.22], "O76": [2.87, 1.86, -0.05], "O243": [0.25, -0.6, 3.36], "O247": [2.82, -1.15, 1.59], "O256": [-2.97, 1.78, 0.59]}}, "change of HSE06's formation energy in a cell of twice the area, eV": -0.02, "higher_forms_without_the_electronic_search": {"HSE06": [{"eV_higher": 0.1, "net_spin_moment_mu_B": 0, "new_bonds_angstrom": {"Ga5–C271": 1.99, "Zn48–C271": 1.93, "Zn58–O121": 2.04, "O121–C271": 1.4, "O135–C271": 1.48}, "broken_bonds_angstrom": {"Ga5–O121": 2.7, "Ga5–O135": 2.75, "Zn48–O121": 2.62, "Zn48–O247": 3.59}}], "r²SCAN": [{"eV_higher": 0.16, "net_spin_moment_mu_B": 0, "new_bonds_angstrom": {"Ga5–C271": 2.01, "Zn48–C271": 1.93, "Zn58–O121": 2.04, "O121–C271": 1.41, "O135–C271": 1.51}, "broken_bonds_angstrom": {"Ga5–O121": 2.71, "Ga5–O135": 2.78, "Zn48–O121": 2.61, "Zn48–O247": 3.53}}, {"eV_higher": 0.39, "net_spin_moment_mu_B": 0, "new_bonds_angstrom": {"Ga5–O118": 2.17, "In27–O120": 2.48, "In27–O252": 2.41, "In34–C271": 2.22, "Zn48–C271": 1.95, "Zn58–O121": 2.09, "O93–Al170": 2.22, "O121–C271": 1.23, "Al170–O222": 2.06}, "broken_bonds_angstrom": {"In28–O94": 3.06, "In34–O121": 3.0, "Zn48–O121": 2.89, "Al165–O222": 2.83}}, {"eV_higher": 0.65, "net_spin_moment_mu_B": 0, "new_bonds_angstrom": {"In34–C271": 2.16, "In35–C271": 2.21, "Al170–O222": 2.2, "O231–C271": 1.22}, "broken_bonds_angstrom": {"In34–O231": 2.85, "In35–O231": 3.05, "O97–Al187": 2.43, "Al165–O222": 2.76}}]}}], "charges_tried_and_not_held": {"r²SCAN": {"−1": "an electron lay in the stack's own empty states, wholly or in part"}}, "agreement_of_the_functionals": {"formation_energies_of_one_sign": "5 of 5"}, "run_times": ["r²SCAN relaxation in our DFT code (270 atoms): 64 s on 16 vCPUs (AMD EPYC).", "search of the defect's forms with the learned potential PET-MAD, 2 runs (271 atoms): 476 to 617 s each on 16 vCPUs (AMD EPYC, Intel Xeon).", "r²SCAN single point with a search for lower states in our DFT code (270 atoms): 129 s on 16 vCPUs (AMD EPYC).", "r²SCAN rough single points on the proposed forms in our DFT code, 8 runs (271 atoms): 145 to 456 s each on 16 vCPUs (AMD EPYC 9755, Intel Xeon 6975P-C, Intel Xeon Platinum 8488C).", "r²SCAN relaxation in our DFT code, 30 runs (270 to 271 atoms): 13 to 38 s each on one H100.", "relaxations with a learned potential, and not DFT, 10 runs (271 atoms): 12 to 21 s each on one shared H100.", "r²SCAN single point with a search for lower states in our DFT code, 7 runs (271 atoms): 13 to 16 s each on one H100.", "HSE06 relaxation in our DFT code, 2 runs (270 to 540 atoms): 25 to 32 s each on one H200.", "HSE06 single point with a search for lower states in our DFT code (270 atoms): 598 s on 32 vCPUs (AMD EPYC).", "HSE06 relaxation in our DFT code, 11 runs (271 to 541 atoms): 19 to 113 s each on one H100.", "HSE06 single point with a search for lower states in our DFT code, 10 runs (271 atoms): 38 to 339 s each on one H100.", "HISS single point with a search for lower states in our DFT code, 5 runs (271 atoms): 52 to 59 s each on one H100.", "HISS single point with a search for lower states in our DFT code (270 atoms): 909 s on 32 vCPUs (Intel Xeon).", "TASK single point with a search for lower states in our DFT code, 5 runs (271 atoms): 13 to 16 s each on one H100.", "TASK single point with a search for lower states in our DFT code (270 atoms): 136 s on 16 vCPUs (AMD EPYC)."]}